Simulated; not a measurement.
{"series": "A free film of wurtzite (P6₃mc) AlN with (11-20) faces, 10 layers of cations thick, at its crystal's own lattice, with n × (H2O taken up) on each face of the cell", "what_changes": "the number n", "about": "These values are gathered from the members' own records, and the series may have further members that aren't given here. A pair of members is compared in the methods that have both. The methods disagree on it if two put it in opposite orders, each by more than any stated margin, and it's otherwise too close to tell if one is within that margin. Signs are counted likewise. A percentage is null where the mean size is within the margin. Agreement between methods doesn't show that they're right.", "quantities": [{"quantity": "the mean surface energy of its two faces, against free H2O at 0 K, in J/m²", "methods_and_checks": ["Single points, in VASP unless another code is named, on r²SCAN+rVV10 structures that the learned potential PET-MAD searched, at 0 K with static nuclei. One-shot HSE06 is HSE06's energy and levels on r²SCAN+rVV10's orbitals, without self-consistency. r²SCAN+rVV10's adsorption energies of water, with no vibrations, against 10 heats measured on oxides' powders: 39% off on average (our mark is 25%), and 10 are too large in size; the changes between them are 59% off (mark 50%), and 26 of 33 go the right way. This missed our marks. r²SCAN+rVV10's adsorption energies of water and ammonia, with no vibrations, against 6 from thermal desorption off single faces of TiO2 and MgO: 24% off on average (our mark is 25%), and 5 are too large in size; the changes between them are 40% off (mark 50%), and 6 of 6 go the right way. This met our marks. r²SCAN+rVV10's surface energies with water, against 7 measured on powders: 62% off on average (our mark is 25%), and 0 are too large in size; the changes between them are 92% off (mark 50%), and 13 of 17 go the right way. This missed our marks. A search with twice the effort, from another seed, found a lower form, by over 0.02 J/m², in 3 of 34 films with an ending or moved ions that keep their phase. The largest gain was 0.09 J/m², or 8% of their mean surface energy. The records give the forms so found, but a film with no such start may have missed as much."], "members": [{"member": "n = 1", "r²SCAN+rVV10": 0.909, "r²SCAN": 0.77, "PBEsol": 0.821, "LDA": 0.761, "one-shot HSE06": 0.826}, {"member": "n = 3", "r²SCAN+rVV10": -2.424, "r²SCAN": -2.449, "PBEsol": -2.166, "LDA": -2.631, "one-shot HSE06": -2.116}, {"member": "n = 4", "note": "Some of its molecules are on no cation, and its levels depend on how those are turned, so they aren't compared.", "r²SCAN+rVV10": -2.843, "r²SCAN": -2.767, "PBEsol": -2.524, "LDA": -3.17, "one-shot HSE06": -2.329}], "agreement": {"margin": 0.02, "all methods": {"on_each_member's_sign": {"agree": 3, "disagree": 0}, "on_each_pair's_order": {"agree": 3, "disagree": 0}}, "r²SCAN against r²SCAN+rVV10": {"on_each_member's_sign": {"agree": 3, "disagree": 0}, "on_each_pair's_order": {"agree": 3, "disagree": 0}, "mean_difference": -0.0293, "mean_absolute_difference_as_percent_of_the_mean_size": 3.9, "mean_absolute_difference_in_changes_between_members_as_percent_of_their_mean_size": 5.7}, "PBEsol against r²SCAN+rVV10": {"on_each_member's_sign": {"agree": 3, "disagree": 0}, "on_each_pair's_order": {"agree": 3, "disagree": 0}, "mean_difference": 0.163, "mean_absolute_difference_as_percent_of_the_mean_size": 10.8, "mean_absolute_difference_in_changes_between_members_as_percent_of_their_mean_size": 10.8}, "LDA against r²SCAN+rVV10": {"on_each_member's_sign": {"agree": 3, "disagree": 0}, "on_each_pair's_order": {"agree": 3, "disagree": 0}, "mean_difference": -0.227, "mean_absolute_difference_as_percent_of_the_mean_size": 11.0, "mean_absolute_difference_in_changes_between_members_as_percent_of_their_mean_size": 4.8}, "one-shot HSE06 against r²SCAN+rVV10": {"on_each_member's_sign": {"agree": 3, "disagree": 0}, "on_each_pair's_order": {"agree": 3, "disagree": 0}, "mean_difference": 0.246, "mean_absolute_difference_as_percent_of_the_mean_size": 14.7, "mean_absolute_difference_in_changes_between_members_as_percent_of_their_mean_size": 15.9}}}, {"quantity": "the film's energy over the compound's usual crystal, against free H2O at 0 K, in meV per cation", "methods_and_checks": ["Single points, in VASP unless another code is named, on r²SCAN+rVV10 structures that the learned potential PET-MAD searched, at 0 K with static nuclei. One-shot HSE06 is HSE06's energy and levels on r²SCAN+rVV10's orbitals, without self-consistency. r²SCAN+rVV10's adsorption energies of water, with no vibrations, against 10 heats measured on oxides' powders: 39% off on average (our mark is 25%), and 10 are too large in size; the changes between them are 59% off (mark 50%), and 26 of 33 go the right way. This missed our marks. r²SCAN+rVV10's adsorption energies of water and ammonia, with no vibrations, against 6 from thermal desorption off single faces of TiO2 and MgO: 24% off on average (our mark is 25%), and 5 are too large in size; the changes between them are 40% off (mark 50%), and 6 of 6 go the right way. This met our marks. r²SCAN+rVV10's surface energies with water, against 7 measured on powders: 62% off on average (our mark is 25%), and 0 are too large in size; the changes between them are 92% off (mark 50%), and 13 of 17 go the right way. This missed our marks. A search with twice the effort, from another seed, found a lower form, by over 0.02 J/m², in 3 of 34 films with an ending or moved ions that keep their phase. The largest gain was 0.09 J/m², or 8% of their mean surface energy. The records give the forms so found, but a film with no such start may have missed as much."], "members": [{"member": "n = 1", "r²SCAN+rVV10": 151.4, "r²SCAN": 128.2, "PBEsol": 136.7, "LDA": 126.7, "one-shot HSE06": 137.6}, {"member": "n = 3", "r²SCAN+rVV10": -404.0, "r²SCAN": -408.2, "PBEsol": -360.9, "LDA": -438.5, "one-shot HSE06": -352.5}, {"member": "n = 4", "note": "Some of its molecules are on no cation, and its levels depend on how those are turned, so they aren't compared.", "r²SCAN+rVV10": -473.7, "r²SCAN": -461.1, "PBEsol": -420.6, "LDA": -528.2, "one-shot HSE06": -388.1}], "agreement": {"margin": 3.0, "all methods": {"on_each_member's_sign": {"agree": 3, "disagree": 0}, "on_each_pair's_order": {"agree": 3, "disagree": 0}}, "r²SCAN against r²SCAN+rVV10": {"on_each_member's_sign": {"agree": 3, "disagree": 0}, "on_each_pair's_order": {"agree": 3, "disagree": 0}, "mean_difference": -4.93, "mean_absolute_difference_as_percent_of_the_mean_size": 3.9, "mean_absolute_difference_in_changes_between_members_as_percent_of_their_mean_size": 5.7}, "PBEsol against r²SCAN+rVV10": {"on_each_member's_sign": {"agree": 3, "disagree": 0}, "on_each_pair's_order": {"agree": 3, "disagree": 0}, "mean_difference": 27.2, "mean_absolute_difference_as_percent_of_the_mean_size": 10.8, "mean_absolute_difference_in_changes_between_members_as_percent_of_their_mean_size": 10.8}, "LDA against r²SCAN+rVV10": {"on_each_member's_sign": {"agree": 3, "disagree": 0}, "on_each_pair's_order": {"agree": 3, "disagree": 0}, "mean_difference": -37.9, "mean_absolute_difference_as_percent_of_the_mean_size": 11.0, "mean_absolute_difference_in_changes_between_members_as_percent_of_their_mean_size": 4.8}, "one-shot HSE06 against r²SCAN+rVV10": {"on_each_member's_sign": {"agree": 3, "disagree": 0}, "on_each_pair's_order": {"agree": 3, "disagree": 0}, "mean_difference": 41.1, "mean_absolute_difference_as_percent_of_the_mean_size": 14.7, "mean_absolute_difference_in_changes_between_members_as_percent_of_their_mean_size": 15.9}}}, {"quantity": "the film's gap, in eV", "methods_and_checks": ["Single points, in VASP unless another code is named, on r²SCAN+rVV10 structures that the learned potential PET-MAD searched, at 0 K with static nuclei. One-shot HSE06 is HSE06's energy and levels on r²SCAN+rVV10's orbitals, without self-consistency. The crystals' ionisation energies in HSE06, one-shot or self-consistent, against 9 from photoemission on oxides and GaN: 7% off on average (our mark is 10%), and 3 are too large in size; the changes between them are 71% off (mark 50%), and 24 of 27 go the right way. This missed our marks. A search with twice the effort, from another seed, found a lower form, by over 0.02 J/m², in 3 of 34 films with an ending or moved ions that keep their phase. The largest gain was 0.09 J/m², or 8% of their mean surface energy. The records give the forms so found, but a film with no such start may have missed as much. With hydrogen on the faces, the levels depend on which of several nearly tied arrangements is lowest. In 33 of our first 94 watered films with several forms, those within 0.1 eV of each other differed by over 0.5 eV in the vacuum's step, and by up to 1.9 eV, or 30% of an ionisation energy. One-shot gaps are wider than self-consistent ones by 10% in TiO2, 32% in CeO2, and within 5% of them in our other compounds that had both."], "members": [{"member": "n = 1", "r²SCAN+rVV10": 2.8, "one-shot HSE06": 3.72}, {"member": "n = 3", "r²SCAN+rVV10": 4.36, "one-shot HSE06": 5.24}, {"member": "n = 4", "note": "Some of its molecules are on no cation, and its levels depend on how those are turned, so they aren't compared."}], "agreement": {"margin": 0.05, "one-shot HSE06 against r²SCAN+rVV10": {"on_each_member's_sign": {"agree": 2, "disagree": 0}, "on_each_pair's_order": {"agree": 1, "disagree": 0}, "mean_difference": 0.9, "mean_absolute_difference_as_percent_of_the_mean_size": 25.1, "mean_absolute_difference_in_changes_between_members_as_percent_of_their_mean_size": 2.6}}}, {"quantity": "the crystal's ionisation energy through the film's faces, as their mean, in eV", "methods_and_checks": ["Single points, in VASP unless another code is named, on r²SCAN+rVV10 structures that the learned potential PET-MAD searched, at 0 K with static nuclei. One-shot HSE06 is HSE06's energy and levels on r²SCAN+rVV10's orbitals, without self-consistency. The crystals' ionisation energies in HSE06, one-shot or self-consistent, against 9 from photoemission on oxides and GaN: 7% off on average (our mark is 10%), and 3 are too large in size; the changes between them are 71% off (mark 50%), and 24 of 27 go the right way. This missed our marks. A search with twice the effort, from another seed, found a lower form, by over 0.02 J/m², in 3 of 34 films with an ending or moved ions that keep their phase. The largest gain was 0.09 J/m², or 8% of their mean surface energy. The records give the forms so found, but a film with no such start may have missed as much. With hydrogen on the faces, the levels depend on which of several nearly tied arrangements is lowest. In 33 of our first 94 watered films with several forms, those within 0.1 eV of each other differed by over 0.5 eV in the vacuum's step, and by up to 1.9 eV, or 30% of an ionisation energy. One-shot gaps are wider than self-consistent ones by 10% in TiO2, 32% in CeO2, and within 5% of them in our other compounds that had both."], "members": [{"member": "n = 1", "r²SCAN+rVV10": 6.37, "one-shot HSE06": 6.93}, {"member": "n = 3", "r²SCAN+rVV10": 6.2, "one-shot HSE06": 6.77}, {"member": "n = 4", "note": "Some of its molecules are on no cation, and its levels depend on how those are turned, so they aren't compared."}], "agreement": {"margin": 0.05, "one-shot HSE06 against r²SCAN+rVV10": {"on_each_member's_sign": {"agree": 2, "disagree": 0}, "on_each_pair's_order": {"agree": 1, "disagree": 0}, "mean_difference": 0.565, "mean_absolute_difference_as_percent_of_the_mean_size": 9.0, "mean_absolute_difference_in_changes_between_members_as_percent_of_their_mean_size": 5.9}}}, {"quantity": "the energy of the change from the bare film, against free H2O at 0 K, in eV for each (H2O taken up)", "methods_and_checks": ["Single points, in VASP unless another code is named, on r²SCAN+rVV10 structures that the learned potential PET-MAD searched, at 0 K with static nuclei. One-shot HSE06 is HSE06's energy and levels on r²SCAN+rVV10's orbitals, without self-consistency. r²SCAN+rVV10's adsorption energies of water, with no vibrations, against 10 heats measured on oxides' powders: 39% off on average (our mark is 25%), and 10 are too large in size; the changes between them are 59% off (mark 50%), and 26 of 33 go the right way. This missed our marks. r²SCAN+rVV10's adsorption energies of water and ammonia, with no vibrations, against 6 from thermal desorption off single faces of TiO2 and MgO: 24% off on average (our mark is 25%), and 5 are too large in size; the changes between them are 40% off (mark 50%), and 6 of 6 go the right way. This met our marks. r²SCAN+rVV10's surface energies with water, against 7 measured on powders: 62% off on average (our mark is 25%), and 0 are too large in size; the changes between them are 92% off (mark 50%), and 13 of 17 go the right way. This missed our marks. A search with twice the effort, from another seed, found a lower form, by over 0.02 J/m², in 3 of 34 films with an ending or moved ions that keep their phase. The largest gain was 0.09 J/m², or 8% of their mean surface energy. The records give the forms so found, but a film with no such start may have missed as much."], "members": [{"member": "n = 1", "r²SCAN+rVV10": -3.057, "r²SCAN": -2.954, "PBEsol": -2.706, "LDA": -3.033, "one-shot HSE06": -2.711}, {"member": "n = 3", "r²SCAN+rVV10": -2.87, "r²SCAN": -2.773, "PBEsol": -2.561, "LDA": -2.895, "one-shot HSE06": -2.538}, {"member": "n = 4", "note": "Some of its molecules are on no cation, and its levels depend on how those are turned, so they aren't compared.", "r²SCAN+rVV10": -2.327, "r²SCAN": -2.212, "PBEsol": -2.07, "LDA": -2.395, "one-shot HSE06": -1.992}], "agreement": {"margin": 0.03, "all methods": {"on_each_member's_sign": {"agree": 3, "disagree": 0}, "on_each_pair's_order": {"agree": 3, "disagree": 0}}, "r²SCAN against r²SCAN+rVV10": {"on_each_member's_sign": {"agree": 3, "disagree": 0}, "on_each_pair's_order": {"agree": 3, "disagree": 0}, "mean_difference": 0.105, "mean_absolute_difference_as_percent_of_the_mean_size": 3.8, "mean_absolute_difference_in_changes_between_members_as_percent_of_their_mean_size": 2.5}, "PBEsol against r²SCAN+rVV10": {"on_each_member's_sign": {"agree": 3, "disagree": 0}, "on_each_pair's_order": {"agree": 3, "disagree": 0}, "mean_difference": 0.306, "mean_absolute_difference_as_percent_of_the_mean_size": 11.1, "mean_absolute_difference_in_changes_between_members_as_percent_of_their_mean_size": 12.9}, "LDA against r²SCAN+rVV10": {"on_each_member's_sign": {"agree": 3, "disagree": 0}, "on_each_pair's_order": {"agree": 3, "disagree": 0}, "mean_difference": -0.023, "mean_absolute_difference_as_percent_of_the_mean_size": 1.4, "mean_absolute_difference_in_changes_between_members_as_percent_of_their_mean_size": 12.6}, "one-shot HSE06 against r²SCAN+rVV10": {"on_each_member's_sign": {"agree": 3, "disagree": 0}, "on_each_pair's_order": {"agree": 3, "disagree": 0}, "mean_difference": 0.338, "mean_absolute_difference_as_percent_of_the_mean_size": 12.3, "mean_absolute_difference_in_changes_between_members_as_percent_of_their_mean_size": 1.9}}}, {"quantity": "the mean surface stress, in N/m", "methods_and_checks": ["Single points, in VASP unless another code is named, on r²SCAN+rVV10 structures that the learned potential PET-MAD searched, at 0 K with static nuclei. One-shot HSE06 is HSE06's energy and levels on r²SCAN+rVV10's orbitals, without self-consistency. It hasn't been checked against measurements. A search with twice the effort, from another seed, found a lower form, by over 0.02 J/m², in 3 of 34 films with an ending or moved ions that keep their phase. The largest gain was 0.09 J/m², or 8% of their mean surface energy. The records give the forms so found, but a film with no such start may have missed as much."], "members": [{"member": "n = 1", "r²SCAN+rVV10": -0.25}, {"member": "n = 3", "r²SCAN+rVV10": -0.03}, {"member": "n = 4", "note": "Some of its molecules are on no cation, and its levels depend on how those are turned, so they aren't compared.", "r²SCAN+rVV10": 0.39}]}, {"quantity": "the polar shift in the film's middle, as a percentage of the crystal's", "methods_and_checks": ["Single points, in VASP unless another code is named, on r²SCAN+rVV10 structures that the learned potential PET-MAD searched, at 0 K with static nuclei. One-shot HSE06 is HSE06's energy and levels on r²SCAN+rVV10's orbitals, without self-consistency. It hasn't been checked against measurements. A search with twice the effort, from another seed, found a lower form, by over 0.02 J/m², in 3 of 34 films with an ending or moved ions that keep their phase. The largest gain was 0.09 J/m², or 8% of their mean surface energy. The records give the forms so found, but a film with no such start may have missed as much. With hydrogen on the faces, the levels depend on which of several nearly tied arrangements is lowest. In 33 of our first 94 watered films with several forms, those within 0.1 eV of each other differed by over 0.5 eV in the vacuum's step, and by up to 1.9 eV, or 30% of an ionisation energy."], "members": [{"member": "n = 1", "r²SCAN+rVV10": 100.0}, {"member": "n = 3", "r²SCAN+rVV10": 100.0}, {"member": "n = 4", "note": "Some of its molecules are on no cation, and its levels depend on how those are turned, so they aren't compared.", "r²SCAN+rVV10": 100.0}]}]}